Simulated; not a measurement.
{"formula": "Ba3BiPd2O9", "space_group": "C2/c", "property": "band gap", "method": {"name": "HSE06, without phonons or spin–orbit coupling, but for the values that name the coupling", "program": "dft", "known_error": "In our tests HSE06 closed several narrow gaps, of up to 0.3 eV, and an optical one of 0.75 eV. A zero can also be false where the real crystal has a lower symmetry."}, "notes": ["The calculation keeps the crystal's symmetry, so it could miss a gap that needs orbitals or charges to order, or atoms to pair."], "values": {"band_gap_eV": 0.0, "band_gap_with_spin_orbit_eV": 0.0}, "structure": {"cell": {"a": 5.876, "b": 10.144, "c": 14.818, "beta": 91.65}, "sites": [["Ba", "4e", 0, 0.0045, 0.25], ["Ba", "8f", 0.0108, 0.3342, 0.5961], ["Bi", "4a", 0, 0, 0], ["Pd", "8f", 0.0139, 0.3342, 0.1597], ["O", "4e", 0, 0.4869, 0.25], ["O", "8f", 0.0386, 0.1636, 0.0906], ["O", "8f", 0.2075, 0.4093, 0.4344], ["O", "8f", 0.216, 0.0893, 0.9031], ["O", "8f", 0.2256, 0.2616, 0.2589]], "relaxed_in": "r²SCAN", "starting_structure": "a guess, made by putting other elements into another crystal's structure, and relaxing or resizing it with learned potentials"}, "ground_state": {"method": "r²SCAN", "program": "dft", "energy_above_hull_meV_per_atom": 27, "band_gap_eV": 0.0, "band_gap_with_spin_orbit_eV": 0.0, "magnetic_order": "none"}, "notes_on_the_results": {"notes": ["When HSE06 is made self-consistent with spin–orbit coupling, there is still no gap."]}, "run_times": {"this_property": ["HSE06 single point with band energies (30 atoms, 45 k-points, bands at 8 k-points): 55 s on 32 vCPUs (AMD EPYC).", "HSE06 single point (30 atoms, 45 k-points): 48 s on 32 vCPUs (AMD EPYC).", "r²SCAN+SOC single point with band energies (30 atoms, 72 k-points, with a search for the band edges over many further k-points): 58 s on 16 vCPUs (AMD EPYC).", "HSE06+SOC single point with band energies (30 atoms, 45 k-points, bands at 2 k-points): 23 min on 8 vCPUs (AMD EPYC).", "Together these used 4.3 vCPU-hours."]}}